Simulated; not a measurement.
{"formula": "YScO3", "space_group": "P6_3cm", "property": "point defect", "of": {"defect": "interstitial Sc"}, "method": {"name": "DD-RSH-CAM supercell at one k-point, with the atoms held where r²SCAN left them after a search in PBEsol, and corrected for its size, with a higher spin's energy counted from its closed shell's by a second code", "program": "VASP 6.6.1, with our DFT code for the band gap and the permittivities, our DFT code for the energy of a higher spin against its closed shell, and pydefect 0.10.1 for the correction", "known_error": "This sort of defect wasn't checked systematically, but donors' levels deeper than 0.1 eV were 0.4 eV from measured ones on average, and anion vacancies' 0.2 eV. None of those checks against measurement had a state whose energy was counted from its closed shell's by a second code, as one is here."}, "notes": ["Charges from +3 to +1 were calculated, in a supercell of 90 atoms whose images lie 10.7 Å apart. There, at one mean-value k-point, away from Γ, VASP relaxed seven defect structures with PBEsol, and then, with r²SCAN, the best at each charge that the defect held. A relaxation stops, often at its first step in the second functional, once it is predicted to gain under 4 meV more in the first or 8 meV in the second, and that gain is counted. One that runs out of steps may have up to 50 meV left. The size correction (after Kumagai and Oba) uses a static permittivity of 13.2 to 19.0 by axis.", "VASP then ran DD-RSH-CAM on four of the defect's structures and on the perfect cell, with the atoms held. Those are the states that were stable in r²SCAN or might become so, with any other spin that lay lowest in PBEsol but that neither of the two could hold, and the hybrid hasn't tested any other charge. The valence-band top is the perfect cell's highest level, moved by r²SCAN's step from its k-point to the true top, and the gap of 6.4 eV is DD-RSH-CAM's by our DFT code. DD-RSH-CAM's share of exact exchange falls from 100% at short range to 25% at long range, which is the inverse of the crystal's electronic permittivity, and is half way between at 0.3 Å.", "Where Sc has a partly filled d or f shell, its levels are less sure, since its structures and spins come from semilocal functionals, and a hybrid too can misplace such a shell.", "The remaining notes are on the crystal's structure and ground state.", "The gap in r²SCAN is typically 20 to 30% too narrow, by our tests."], "caution": "Some of these results are doubtful; see the notes after them.", "values": {"host_band_gap_eV": 6.45, "stable_charges": [3, 2, 1, 0], "further_charges_may_be_stable": true, "transition_levels": [{"charges": "+3/+2", "above_valence_band_eV": 4.76, "below_conduction_band_eV": 1.69}, {"charges": "+2/+1", "above_valence_band_eV": 4.92, "below_conduction_band_eV": 1.53}, {"charges": "+1/0", "above_valence_band_eV": null, "below_conduction_band_eV": null}]}, "structure": {"cell": {"a": 6.168, "c": 12.178}, "sites": [["Y", "2a", 0, 0, 0], ["Y", "4b", "1/3", "2/3", 0.0382], ["Sc", "6c", 0.3337, 0, 0.2726], ["O", "2a", 0, 0, 0.2979], ["O", "4b", "1/3", "2/3", 0.2532], ["O", "6c", 0.3081, 0, 0.105], ["O", "6c", 0.3588, 0, 0.4392]], "relaxed_in": "r²SCAN", "starting_structure": "a calculated one from the Materials Project"}, "ground_state": {"method": "r²SCAN", "program": "our DFT code", "energy_above_hull_meV_per_atom": 24, "magnetic_order": "none"}, "notes_on_the_results": {"notes": ["As the Fermi level rises through the gap, the defect's charge goes from +3 to +2, then +1, then 0. (+3/+2) lies 4.76 eV above the valence-band top and 1.69 eV below the conduction-band bottom. (+2/+1) lies 4.92 eV above the valence-band top and 1.53 eV below the conduction-band bottom. (+1/0) isn't settled: at a charge of 0, a further electron may well be held like the one before it, but this method can't show by how much. It isn't known whether the defect can turn negative.", "At a charge of +3, it has 6 O at 1.98 to 2.38 Å. At a charge of +2, with one unpaired electron and 72% of the atoms' spin on three Sc, it has 6 O at 2.00 to 2.42 Å. At a charge of +1, with two unpaired electrons and 71% of the atoms' spin on six Sc, it has 5 O at 2.02 to 2.24 Å.", "Where a closed shell's last filled and first empty orbitals lay close in energy and were at least partly localised, our DFT code relaxed it in r²SCAN both without spin and as a triplet. For the charge of +1, where they lay 0.23 eV apart, the triplet was then relaxed in VASP too, and there it lies 0.16 eV lower than the closed shell, and so takes its place. Our DFT code then ran DD-RSH-CAM on both spins, each held at its own structure in r²SCAN. The higher spin's energy is VASP's for the closed shell plus our DFT code's difference, and its atoms' spins are our DFT code's, by Hirshfeld's partition. In DD-RSH-CAM the triplet at +1 is 0.57 eV lower than the closed shell, and takes its place. No state with opposed spins and no net moment was sought.", "With self-interaction taken out, the study in r²SCAN traps an electron 1.33 eV from the conduction-band bottom, at a charge of +2. Methods can differ by half an eV or more on such a carrier, even on one structure.", "Each charge's spin was chosen at a k-point that splits degenerate levels, and in PBEsol unless another came close there or a triplet was run as above, so a higher one may be the true one. Only its likeliest places were calculated, so a lower one may have been missed. Only the nearest neighbours are listed, so longer bonds may be left out.", "The charge +2 is stable by only 0.08 eV, which is within this method's error, so it may not be stable at all. In our tests on nine oxides of Zn, Cd or main-group metals, DD-RSH-CAM's gap was always wider than the measured one, by 0.7 eV on average. So this gap may be too wide, and levels may lie nearer one edge or both than is given.", "The remaining notes are on the crystal's structure and ground state.", "Another structure of this formula, one from the Materials Project in space group Pnma, lies 9 meV per atom below the crystal."]}, "run_times": {"this_property": ["Our DFT code, r²SCAN DFPT permittivity and Born charges with their ground state (30 atoms, 32 k-points, further k-points of its own for the field's response): 19 s on 16 vCPUs (AMD EPYC).", "Our DFT code, RPA@r²SCAN dielectric matrix at one q-point with its ground state (30 atoms, 4 k-points, 1,674 empty bands, 150 eV screening cutoff): 69 s on 16 vCPUs (AMD EPYC).", "Our DFT code, DD-RSH-CAM single point (30 atoms, 18 k-points): 83 s on 16 vCPUs (AMD EPYC).", "Our DFT code, DD-RSH-CAM's screened stand-in single point with band energies (30 atoms, 18 k-points, bands at 1 k-point): 2.1 min on 16 vCPUs (AMD EPYC).", "Our DFT code, r²SCAN single point (30 atoms, 32 k-points): 16 s on 4 vCPUs (AMD EPYC).", "Our DFT code, HSE06 single point with band energies (30 atoms, 18 k-points, bands at 1 k-point): 80 s on 16 vCPUs (AMD EPYC).", "Our DFT code, r²SCAN single point with band energies (30 atoms, 75 k-points, bands at 4 k-points): 20 s on 4 vCPUs (AMD EPYC).", "Our DFT code, r²SCAN DFPT Γ-point phonons, permittivity and Born charges with their ground state (30 atoms, 32 k-points, further k-points of its own for the field's response): 98 s on 16 vCPUs (AMD EPYC).", "pydefect, finite-size charge corrections, 22 runs: 2 to 6 s each on 4 vCPUs, summing to 67 s.", "Our DFT code, r²SCAN relaxation of a supercell's atoms, to compare its spins, 2 runs (91 atoms, 1 k-point): 62 s (2 steps) and 7.7 min (spin-polarised, 6 steps) on 4 vCPUs (Intel Xeon).", "Our DFT code, DD-RSH-CAM single point of a supercell, to compare its spins, 2 runs (91 atoms, 1 k-point): 6.1 min and 12 min (spin-polarised) on 4 vCPUs (Intel Xeon).", "Its runs, timed or not, include those on the perfect crystal, and the semilocal search for the defect's structures."]}}